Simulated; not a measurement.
{"formula": "Na3Co2SbO6", "space_group": "C2/m", "property": "dielectric response", "method": {"name": "r²SCAN+U (U = 2.3 eV on Co) finite displacements for the vibrations and the Born charges, by forces and Berry phases, and HSE06 perturbation theory for the electronic permittivity, at 0 K, in its magnetic order", "program": "dft", "known_error": "In our tests of this method on magnetic insulators in which HSE06 gave a value, most of them with a U, the electronic permittivity was typically 5% from the measured one (12 crystals, whose mean errors reached 10%), and the static one typically 7% (15, many measured at room temperature, whose mean errors reached 21%)."}, "notes": ["Perturbation theory here doesn't take r²SCAN with spin, so the electronic permittivity is HSE06's, on the same structure.", "The indices and the reflectance, at normal incidence, hold well below the gap and above the vibrations, and the polarisability is by Clausius and Mossotti's relation. A single permittivity is a mean over directions, and the single index and the reflectance follow from the mean electronic permittivity. The principal indices are listed lowest first, and the birefringence is their spread.", "Tensors have x along a and y in the plane of a and b, and a Born tensor is that of the atom at its site's listed position, with a row for each direction of the field. An element's sites are numbered in the structure's order.", "The listed frequencies are harmonic, at Γ and transverse, with each degenerate set given once. Stability away from Γ wasn't calculated.", "The values leave out spin–orbit coupling.", "The remaining notes are on the crystal's structure and ground state.", "In our tests on oxides, the gap in r²SCAN with a U missed measured ones by 0.5 eV on average, and was about as often too wide as too narrow.", "r²SCAN+U can choose the wrong magnetic order, or give one to a crystal that really has none."], "caution": "The crystal's structure or ground state is in some doubt; see the notes after the results.", "structure": {"cell": {"a": 5.376, "b": 9.295, "c": 5.617, "beta": 108.65}, "sites": [["Na", "2a", 0, 0, 0], ["Na", "4g", 0, 0.3261, 0], ["Co", "4h", 0, 0.1662, 0.5], ["Sb", "2d", 0, 0.5, 0.5], ["O", "4i", 0.2546, 0, 0.7052], ["O", "8j", 0.2259, 0.3426, 0.7061]], "relaxed_in": "r²SCAN+U (U = 2.3 eV on Co)", "starting_structure": "a calculated one from the Materials Project"}, "values": {"static_permittivity": 8.59, "electronic_permittivity": 3.37, "ionic_permittivity": 5.22, "refractive_index": 1.83, "principal_refractive_indices": [1.691, 1.902, 1.902], "birefringence": 0.211, "reflectance_below_the_gap": 0.087, "electronic_polarisability_Å3_per_formula_unit": 14.0, "static_permittivity_tensor": [[9.71, 0, -0.15], [0, 9.49, 0], [-0.15, 0, 6.56]], "electronic_permittivity_tensor": [[3.62, 0, 0], [0, 3.62, 0], [0, 0, 2.86]], "born_charges_e": [{"site": "Na1", "mean": 1.1, "tensor": [[1.06, 0, -0.04], [0, 0.88, 0], [-0.03, 0, 1.37]]}, {"site": "Na2", "mean": 1.1, "tensor": [[0.93, 0, 0.02], [0, 1.02, 0], [0.01, 0, 1.37]]}, {"site": "Co", "mean": 1.95, "tensor": [[2.33, 0, 0.01], [0, 2.35, 0], [0, 0, 1.17]]}, {"site": "Sb", "mean": 4.16, "tensor": [[4.82, 0, -0.01], [0, 4.8, 0], [0.01, 0, 2.85]]}, {"site": "O1", "mean": -1.89, "tensor": [[-2.24, 0, 0.1], [0, -1.89, 0], [0.14, 0, -1.54]]}, {"site": "O2", "mean": -1.9, "tensor": [[-1.98, 0.16, -0.05], [0.15, -2.16, 0.1], [-0.07, 0.13, -1.55]]}], "infrared_active_frequencies_cm-1": [144, 160, 174, 213, 222, 235, 263, 275, 297, 319, 325, 378, 379, 416, 460, 538, 558, 558], "permittivity_that_each_adds": [0.24, 0.08, 0.05, 0.08, 0.04, 0.0, 0.23, 0.22, 0.55, 0.35, 0.46, 1.08, 1.1, 0.31, 0.0, 0.17, 0.13, 0.13], "other_optical_frequencies_cm-1": [156, 207, 219, 245, 247, 260, 305, 306, 340, 441, 444, 486, 493, 496, 612], "highest_polar_longitudinal_frequency_cm-1": 640}, "ground_state": {"method": "r²SCAN+U", "program": "dft", "energy_above_hull_meV_per_atom": 0, "magnetic_order": "ferromagnetic", "kind_of_order_is_decided_in_this_method": false}, "notes_on_the_results": {"notes": ["Of the 5.22 that the ions add to the mean permittivity, 1.10 comes from the vibration at 379 cm⁻¹ (kinetic energy 77% O and 16% Sb), 1.08 from that at 378 cm⁻¹ (76% O and 19% Sb) and 0.55 from that at 297 cm⁻¹ (55% Na, 24% O and 13% Co). The lowest vibration that adds 0.1 or more is at 144 cm⁻¹ (64% Na, 17% Sb and 16% Co), and adds 0.24. The polar vibrations' mean frequency, weighted by what each adds and taken over inverse squares, is 302 cm⁻¹.", "The lowest optical vibration's kinetic energy is 64% Na, 17% Sb and 16% Co, and the highest one's 100% O.", "The structure's symmetry forbids piezoelectricity.", "For comparison, the crystal was relaxed again and calculated wholly in PBEsol, with a U of 3.32 eV on Co. Its volume there is 0.1% larger. Its gap on the k-mesh is then 1.61 eV. That gives a mean electronic permittivity of 3.91 and a static one of 9.62, with the lowest vibration at 141 cm⁻¹. That relaxation, and any run in PBEsol with phonons or Berry phases, count in this record's times, but not in its values.", "The remaining notes are on the crystal's structure and ground state.", "The magnetic order is undecided, since the lowest states are too close to rank with confidence.", "The gap depends on the order: in r²SCAN+U and on the same k-points, another state, with opposed spins and no net moment, has a gap that is 0.05 eV wider."]}, "run_times": {"this_property": ["r²SCAN+U finite-difference Γ-point phonons with their ground state (12 atoms, 5×5×5 k-mesh, spin-polarised): 3.1 min on 16 vCPUs (AMD EPYC).", "r²SCAN+U single point with Berry-phase polarisation, 9 runs (12 atoms, 180 k-points, spin-polarised): 27 to 45 s each on 4 vCPUs (AMD EPYC), summing to 5.8 min.", "r²SCAN+U single point with Berry-phase polarisation, 14 runs (12 atoms, 180 k-points, spin-polarised): 21 to 33 s each on 16 vCPUs (AMD EPYC), summing to 5.8 min.", "HSE06 single point (12 atoms, 32 k-points, spin-polarised): 72 s on 16 vCPUs (AMD EPYC).", "HSE06 DFPT permittivity and Born charges with their ground state (12 atoms, 32 k-points, further k-points of its own for the field's response, spin-polarised): 4.5 min on 16 vCPUs (AMD EPYC).", "PBEsol+U single point, 5 runs (12 atoms, spin-polarised): from 7 s (84 k-points) to 33 s (288 k-points) on 4 vCPUs (AMD EPYC), summing to 71 s.", "PBEsol+U search for the lowest filling of the orbitals, 2 runs (12 atoms, 3×3×3 k-mesh, spin-polarised, light settings): 6 to 54 s each on 4 vCPUs (AMD EPYC).", "PBEsol+U relaxation (12 atoms, 84 k-points, spin-polarised, 5 steps): 11 s on 16 vCPUs (AMD EPYC).", "PBEsol+U single point with band energies, 2 runs (12 atoms, 288 k-points, spin-polarised): 11 s (bands at 24 k-points) and 14 s (bands at 151 k-points) on 16 vCPUs (AMD EPYC).", "PBEsol+U single point with band energies (12 atoms, 288 k-points, bands at 10 k-points, spin-polarised): 24 s on 4 vCPUs (AMD EPYC).", "PBEsol+U DFPT Γ-point phonons, permittivity and Born charges with their ground state (12 atoms, 5×5×5 k-mesh, 6×6×6 k-mesh for the field's response in a reduced basis, 800-point k-mesh for the sum of the electric susceptibility, spin-polarised): 7.8 min on 16 vCPUs (AMD EPYC).", "Together these used 6.7 vCPU-hours."]}}